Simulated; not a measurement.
{"formula": "HgGa4As4Se", "space_group": "R3m", "property": "point defect", "of": {"defect": "La on Hg's site"}, "method": {"name": "r²SCAN+rVV10 supercell at one k-point, searched from several starting structures in PBEsol, corrected for its size, and set against HSE06's band edges", "program": "VASP 6.6.1, with our DFT code for the band edges and the permittivity, and pydefect 0.10.1 for the correction"}, "notes": ["Charges from +1 to −1 were calculated, in a supercell of 70 atoms whose images lie 10.7 Å apart. There, at one mean-value k-point, away from Γ, VASP relaxed twelve defect structures with PBEsol, and then, with r²SCAN+rVV10, the best at each charge that the defect held. A relaxation stops, often at its first step in the second functional, once it is predicted to gain under 4 meV more in the first or 8 meV in the second, and that gain is counted. One that runs out of steps may have up to 50 meV left. The size correction (after Kumagai and Oba) uses a static permittivity of 14.7 to 15.8 by axis.", "Only the nearest neighbours are listed, so longer bonds may be left out.", "The remaining notes are on the crystal's structure and ground state.", "Without spin–orbit coupling, a narrow gap in r²SCAN+rVV10 of a compound of Sb, Te, Hg or Tl can be too wide as well as too narrow.", "With spin–orbit coupling a gap in r²SCAN+rVV10 is usually too narrow, so it needn't be nearer the real one than the gap without."], "values": {"host_band_gap_eV": 0.98, "stable_charges": [1, 0], "transition_levels": [{"charges": "+1/0", "above_valence_band_eV": 0.98, "below_conduction_band_eV": 0.0, "kind": "shallow donor"}], "formation_energy_with_fermi_level_at_valence_band_top_eV": {"+1": 1.47, "0": 2.45, "-1": 3.92}, "formation_energy_with_fermi_level_in_mid_gap_eV": 1.97, "growth_for_these_energies": {"favours_the_defect": "most", "chemical_potentials_from_elements_at_0_K_eV": {"La": -5.03, "Hg": 0.0}, "in_equilibrium_with": ["the phases into which the crystal would decompose, in its place", "elemental As", "elemental Hg", "solid GaAs from the Materials Project", "solid HgGa₂Se₄ from the Materials Project", "solid La₃HgGaSe₇ (structure by analogy)"]}}, "structure": {"cell": {"a": 4.026, "c": 50.365}, "sites": [["Hg", "3a", 0, 0, 0], ["Ga", "3a", 0, 0, 0.1949], ["Ga", "3a", 0, 0, 0.3992], ["Ga", "3a", 0, 0, 0.5925], ["Ga", "3a", 0, 0, 0.7971], ["As", "3a", 0, 0, 0.0503], ["As", "3a", 0, 0, 0.2436], ["As", "3a", 0, 0, 0.4479], ["As", "3a", 0, 0, 0.8457], ["Se", "3a", 0, 0, 0.6402]], "relaxed_in": "r²SCAN+rVV10", "starting_structure": "a calculated one, made by putting other elements into a structure from the Materials Project or the Crystallography Open Database and relaxing it with the learned potential PET-OMat"}, "ground_state": {"method": "r²SCAN+rVV10", "program": "our DFT code", "energy_above_hull_meV_per_atom": 17, "magnetic_order": "none"}, "notes_on_the_results": {"notes": ["Aligned by the mean electrostatic potential, HSE06's valence-band top lies 0.18 eV below r²SCAN+rVV10's, and its conduction-band bottom 0.26 eV above r²SCAN+rVV10's, whose gap is 0.55 eV with the supercell's settings. These values leave out spin–orbit coupling, which narrows the ground state's gap by 0.11 eV. Unless it is said below, a deep level stays put while those edges move, so its depth changes by that edge's shift.", "The level (+1/0) is shallow: no deeper state of its electron was found by a search that began in PBEsol, and a hydrogen-like model with a calculated band mass of 0.067 free-electron masses binds it by under 0.01 eV. No negative state was found to be stable in the gap (though the crossing (+1/−1) lies only 0.24 eV inside the conduction band).", "At a charge of +1, it has 3 Se at 2.75 to 3.21 Å and 1 As at 2.94 Å, where Hg had 1 As at 2.53 Å and 3 Se at 2.68 Å, and lies 1.2 Å off the site.", "At a charge of −1 it or the atoms near it can rearrange, but the best such structure that was found misses being stable by 0.49 eV where it comes nearest: it has 3 Se at 2.84 to 2.97 Å, 2 As at 3.01 to 3.05 Å, 2 Hg at 3.04 to 3.30 Å and 1 Ga at 3.28 Å, where Hg had 1 As at 2.53 Å and 3 Se at 2.68 Å (of which 1 Se is now 4.46 Å away), and lies 2.1 Å off the site, and one Hg atom has moved 1.3 Å off its site.", "These energies put the crystal 17 meV per atom above its competing phases of other formulas, which is within the functional's error, so it is taken as level with them, which narrows the chemical potentials' range or fixes them.", "Where La has a partly filled d or f shell, its levels are less sure, since r²SCAN misplaces such a shell. At a charge of −1 the extra electrons spread widely from each of the search's usual starting structures that settled in PBEsol, whose conduction band lies too low. So four distorted starting structures were relaxed again at a k-point where that band lies 0.50 eV higher. The lowest structure that kept those electrons localised was relaxed in r²SCAN+rVV10 at the usual k-point, and kept them there too."], "on_the_method": {"known_error": "Twenty donors' levels were 0.15 eV from measured ones on average, but the seven deeper than 0.1 eV were 0.4 off and the worst 1.4; formation energies were 0.5 eV off for Schottky and Frenkel pairs, nearly all in halides, and a like calculation of neutral oxygen vacancies was 0.8 eV off."}}, "run_times": {"this_property": ["Our DFT code, r²SCAN single point, 2 runs (10 atoms): 11 s (49 k-points) and 15 s (196 k-points) on 4 vCPUs (AMD EPYC).", "Our DFT code, r²SCAN single point with band energies (10 atoms, 121 k-points, bands at 88 k-points): 20 s on 16 vCPUs (AMD EPYC).", "Our DFT code, r²SCAN single point with band energies (10 atoms, 121 k-points, bands at 3 k-points): 15 s on 4 vCPUs (AMD EPYC).", "Our DFT code, HSE06 single point (10 atoms, 100 k-points): 1.9 min on 16 vCPUs (AMD EPYC).", "Our DFT code, r²SCAN single point with band energies (10 atoms, 100 k-points, bands at 4 k-points): 12 s on 4 vCPUs (AMD EPYC).", "Our DFT code, r²SCAN DFPT Γ-point phonons, permittivity and Born charges with their ground state (10 atoms, 196 k-points, further k-points of its own for the field's response): 3.1 min on 16 vCPUs (AMD EPYC).", "pydefect, finite-size charge corrections, 11 runs: 2 to 3 s each on 4 vCPUs (AMD EPYC), summing to 23 s.", "Its runs, timed or not, include those on the perfect crystal, and any on an element, but not those behind its hull of competing phases."]}}